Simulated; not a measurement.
{"formula": "CaHfZnSb3", "space_group": "P2_1/m", "property": "orbital make-up of the electronic states", "method": {"name": "r²SCAN+rVV10, with Löwdin's projections of the states", "program": "our DFT code", "known_error": "In our tests on 61 crystals, our DFT code and VASP agreed within 0.05 eV on a centre and 1 point on a share nine times in ten, but another choice of orbitals often changes a share by 10 to 60% of itself, and typically moves a centre by 0.1 eV, or by 0.3 for an early metal's d and 0.7 for a metal's p."}, "notes": ["Our DFT code projects the states on free atoms' orbitals, made orthogonal by Löwdin's method, and our own script averages over energy, so counts and shares are approximate.", "A shell's centre is the mean energy of the middle 80% of its filled states, over all its element's atoms, and its marks are the means around their 10% and 90% points. Its count includes its share of the bonds, so a formally empty shell has one too.", "In our tests against measurement (in arXiv:1505.05245 and arXiv:2007.11150), r²SCAN put the d states of Zn and Cd 1.6 to 3.2 eV too high.", "Energies are from the Fermi level, and states are counted down to −17 eV. A shell may have gaps between its marks, so its centre is a mean and needn't be a level. Weight in a distant band can pull a mark far out, and the centre too.", "Densities of states are of both spins, and are converged to about 5%, except beside narrow peaks and in dips. Those at the Fermi level are averaged over about 0.1 eV, so beside a steep edge they take in its tail.", "The rest of the states lies in shells that aren't named, such as most elements' outer s, or in no orbital, as between the atoms. Most metals' empty p shells aren't projected on, so their neighbours' counts and shares take in part of that weight.", "The empty d shell of Ca is projected on for the shares, and not for the counts.", "The d shell of Ca is wide enough to take in part of the neighbours' states, so its weight at the Fermi level can be too high.", "These states are calculated without spin–orbit coupling, which would split Hf 5d and Sb 5p."], "structure": {"cell": {"a": 7.545, "b": 4.166, "c": 10.445, "beta": 106.87}, "sites": [["Ca", "2e", 0.2551, 0.25, 0.3083], ["Hf", "2e", 0.6806, 0.25, 0.164], ["Zn", "2e", 0.0917, 0.25, 0.6014], ["Sb", "2e", 0.0646, 0.25, 0.85], ["Sb", "2e", 0.5986, 0.25, 0.8735], ["Sb", "2e", 0.7161, 0.25, 0.4506]], "relaxed_in": "r²SCAN+rVV10", "starting_structure": "a calculated one from the Alexandria database"}, "values": {"filled_shells": {"Hf 5d": {"electrons_per_atom": 3.0, "centre_eV": -2.49, "lower_mark_eV": null, "upper_mark_eV": -0.7}, "Zn 3d": {"electrons_per_atom": 10.0, "centre_eV": -7.49, "lower_mark_eV": -7.7, "upper_mark_eV": -7.3}, "Sb 5s": {"electrons_per_atom": 1.7, "centre_eV": -9.15, "lower_mark_eV": -10.3, "upper_mark_eV": -5.1}, "Sb 5p": {"electrons_per_atom": 4.0, "centre_eV": -2.37, "lower_mark_eV": -4.7, "upper_mark_eV": -0.7}}, "states_at_the_fermi_level_per_eV_per_atom": 0.25, "mean_states_per_eV_per_atom_in_ranges_from_the_fermi_level": {"−1.5 to 0 eV": 0.53, "−0.3 to 0 eV": 0.32, "0 to 0.3 eV": 0.22, "0 to 1.5 eV": 0.27}, "shares_at_the_fermi_level_percent": {"Sb 5p": 63, "Hf 5d": 19, "Ca 3d": 9, "Sb 5s": 3, "the rest": 5}, "states_at_the_fermi_level_per_eV_per_atom_of_its_element": {"Ca 3d": 0.13, "Hf 5d": 0.29, "Zn 3d": 0.006, "Sb 5s": 0.014, "Sb 5p": 0.31}}, "ground_state": {"method": "r²SCAN+rVV10", "program": "our DFT code", "energy_above_hull_meV_per_atom": 80, "magnetic_order": "none"}, "notes_on_the_results": {"notes": ["Part of Hf 5d lies far down, among the s bands, which pull its lower mark down to −7.5 eV, so that isn't given as a value.", "Within 1.5 eV of the Fermi level the density of states, per eV and atom and averaged over about 0.1 eV, is highest (0.79) at the lower end of that range. Within 1.5 eV of the Fermi level it is lowest (0.15) at +0.65 eV."]}, "run_times": {"this_property": ["Our DFT code, r²SCAN+rVV10 single point with density of states, 2 runs (12 atoms, 180 k-points, 1,008-point k-mesh for the density of states): 64 to 97 s each on 16 vCPUs (Intel Xeon).", "Of these, the runs added for the analysis of the shells (methods run: r²SCAN+rVV10) used 17 vCPU-minutes.", "Of these, the runs added for the analysis of the Fermi level (methods run: r²SCAN+rVV10) used 26 vCPU-minutes.", "A calculation may also rest on runs that weren't added for it."]}}